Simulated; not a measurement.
{"material": "amorphous Si₂N₂O", "defect": "interstitial H", "method": "These results are calculated by density functional theory, in the hybrid HSE06 unless a key names another functional. The film is modelled by 6 periodic cells, with no surface, which were chosen from 32 for a low energy, a wide gap and few dangling bonds. First the learned potential PET-MAD-S 1.6 quenched 1 from the melt at about 60 K/ps, with springs to keep hot anions from pairing; learned NEP potentials quenched 5 from the melt at about 4 K/ps and a chosen density, with springs against gas molecules, and the learned PET-MAD-S 1.6 annealed those. r²SCAN then aged each by keeping whichever of over 100 local disturbances lowered it, and r²SCAN+rVV10 relaxed it to zero stress. Plain r²SCAN then relaxed its atoms once more. Each site is a random hollow of a cell. The film only relaxes about the defect, and isn't melted or annealed with it, so an impurity that was there during growth may be bonded otherwise. The search can move the defect by a bond or more, and to another place at each charge. Our plane-wave PAW DFT code relaxed each charge at fixed volume and spin, first in r²SCAN (500 eV) from distorted starts and from the neighbouring charges' structures, and then in HSE06 (450 eV) from the best of those, at the k-point (¼, ¼, ¼), with Γ too for the band edges. Spin–orbit coupling and zero-point motion are left out. Charged cells have Kumagai and Oba's correction, and vertical levels that of Gake et al., both in our own code, with the film's dielectric constants from perturbation theory in r²SCAN, at Γ in one to three of its cells.", "known_error": "In our tests, mostly on vacancies, H and main-group guests in oxides and nitrides, a site's thermodynamic level in HSE06 moved by 0.05 eV in VASP at the same structures (root mean square), by 0.2 in a cell four times as large, and by 0.2 with 60% more starts, which moved a mean of six sites by 0.1. Most hardly moved, and a few by 1 eV or more. Those starts moved HSE06's vertical levels by 0.4 eV, and formation energies in both HSE06 and r²SCAN by 0.2, apart from two sites in Si₃N₄. Where we compared them, HSE06's gaps of such cells lay from about 1.5 eV under measured ones (SiO₂ and AlN) to about 1 over (Nb₂O₅), so whether a level near an edge is in a real film's gap isn't settled.", "check_against_measurements": "We found no measured level of an identified defect in an amorphous nitride. In HSE06, eleven vertical levels in amorphous oxides were 0.9 eV from measured absorption, photoemission and detrapping energies (root mean square), which misses our bar of 0.6, though an absorption also has the attraction that these leave out. The error in a change was 1.2 eV, against 2.1 for predicting none. HSE06's thermodynamic levels in two silicate glasses failed against redox potentials in melts: under 80% of pairs were in order, and changes were worse than predicting none. A melt compensates each charge and these cells don't, and the errors follow the defect's charge, by about 1 eV for each unit.", "definitions": "A level is the Fermi level at which two relaxed charges are equal in energy, whatever barrier lies between them. A vertical level keeps the atoms of its first charge, and has no attraction between electron and hole. Each method's edges are its own highest filled and lowest empty levels of the same cell with nothing added. They can be tail states, and they and the film's own traps can lie on the miscoordinated atoms that a fast quench leaves. U is the level at which a charge gains an electron less that at which it loses one. It is given only at sites where every carrier is on or beside the defect, so its mean needn't be the difference of the mean levels. A carrier counts as spread if under about half of it lies in a sphere of 15 atoms' volume. So small a cell can't hold a shallow, hydrogen-like state. A state with no unpaired electron is spin-restricted. Each method has its own state of each charge, which is the lowest that it found, except that one with a spread carrier has to be 0.7 eV lower to count, and one with a carrier trapped elsewhere 0.5 eV. Charges that weren't tried can be lower, as the film itself can trap further carriers. A bond is any contact within 0.45 Å of the covalent radii's sum that no third atom bridges at over 80°. Formation energies have the Fermi level at the method's own valence edge, and exchange atoms with H₂ molecules. They leave out what the glass itself gained, where undoing the defect shows a gain. An atom's spin or share is that in its Voronoi cell.", "charges_tried": ["+1", "0", "−1"], "site": "10 of 12", "place_angstrom": [0.76, 5.48, 9.71], "the_host_cells_atoms_by_number_of_bonds_in_r2scan": {"N": {"2": 1, "3": 42, "4": 1}, "O": {"2": 21, "3": 1}, "Si": {"4": 43, "5": 1}}, "structure_before_relaxing_made_from_the_r2scan_host": {"lattice_angstrom": [[10.914, -0.054, 0.13], [-0.053, 10.966, 0.241], [0.13, 0.241, 10.804]], "positions_angstrom": {"N1": [7.07, 7.89, 7.65], "N2": [8.35, 8.56, 3.06], "N3": [9.15, 5.31, 3.82], "N4": [4.66, 2.95, 1.29], "N5": [0.16, 7.31, 9.92], "N6": [0.18, 7.77, 3.77], "N7": [9.4, 1.36, 2.13], "N8": [4.72, 7.59, 9.45], "N9": [7.15, 4.11, 5.3], "N10": [1.96, 6.48, 0.44], "N11": [10.13, 6.5, 1.86], "N12": [2.48, 6.41, 8.42], "N13": [0.32, 10.53, 9.38], "N14": [7.04, 9.57, 5.29], "N15": [10.69, 0.41, 7.08], "N16": [4.58, 2.88, 9.33], "N17": [0.65, 8.8, 1.21], "N18": [1.11, 5.06, 3.79], "N19": [4.57, 0.67, 7.57], "N20": [6.7, 1.43, 5.86], "N21": [6.26, 9.37, 9.93], "N22": [10.74, 10.15, 3.73], "N23": [9.74, 8.45, 8.15], "N24": [2.72, 9.41, 2.91], "N25": [6.81, 4.29, 10.28], "N26": [9.08, 0.67, 4.9], "N27": [0.22, 2.04, 4.36], "N28": [8.83, 8.58, 10.92], "N29": [4.14, 2.86, 6.56], "N30": [2.09, 1.67, 8.58], "N31": [4.63, 4.91, 4.65], "N32": [6.81, 4.12, 2.55], "N33": [9.22, 5.74, 6.67], "N34": [9.28, 2.9, 6.58], "N35": [4.42, 7.42, 1.33], "N36": [1.86, 0.17, 0.3], "N37": [9.03, 4.03, 0.93], "N38": [4.16, 11.0, 5.42], "N39": [3.83, 0.69, 2.48], "N40": [4.1, 5.25, 10.42], "N41": [7.07, 0.14, 3.15], "N42": [5.15, 9.08, 3.41], "N43": [2.75, 3.19, 3.56], "N44": [4.99, 5.14, 7.8], "O45": [4.12, 9.87, 0.55], "O46": [9.26, 8.27, 5.68], "O47": [2.71, 5.19, 6.16], "O48": [7.08, 1.91, 0.96], "O49": [8.5, 10.62, 9.13], "O50": [2.2, 10.32, 7.25], "O51": [0.53, 4.55, 7.42], "O52": [0.39, 3.21, 2.02], "O53": [0.66, 7.03, 6.59], "O54": [3.16, 6.91, 3.8], "O55": [2.4, 3.08, 10.89], "O56": [7.64, 10.5, 0.95], "O57": [7.62, 6.35, 1.67], "O58": [9.33, 3.99, 8.99], "O59": [6.92, 3.19, 7.84], "O60": [5.27, 2.46, 3.88], "O61": [7.24, 6.82, 5.12], "O62": [8.61, 6.26, 9.69], "O63": [4.64, 9.01, 7.33], "O64": [10.91, 2.27, 10.65], "O65": [2.31, 8.95, 9.78], "O66": [3.49, 5.1, 2.18], "Si67": [10.14, 1.57, 5.9], "Si68": [4.92, 8.69, 10.79], "Si69": [10.18, 0.81, 3.57], "Si70": [3.12, 10.66, 1.51], "Si71": [9.83, 4.28, 7.47], "Si72": [10.1, 2.67, 1.21], "Si73": [4.06, 10.4, 3.85], "Si74": [8.49, 4.71, 10.17], "Si75": [4.24, 4.56, 6.29], "Si76": [7.34, 8.14, 6.09], "Si77": [5.95, 3.99, 4.05], "Si78": [0.45, 7.12, 0.78], "Si79": [3.76, 2.05, 8.1], "Si80": [3.02, 5.13, 3.75], "Si81": [7.46, 0.29, 4.84], "Si82": [9.49, 7.61, 9.65], "Si83": [1.08, 3.31, 3.5], "Si84": [1.27, 9.93, 10.63], "Si85": [4.96, 1.43, 6.0], "Si86": [6.85, 9.4, 3.58], "Si87": [3.91, 3.59, 10.72], "Si88": [3.82, 10.33, 7.02], "Si89": [7.53, 2.85, 6.39], "Si90": [4.01, 2.37, 2.79], "Si91": [1.83, 7.37, 9.63], "Si92": [4.12, 6.09, 8.93], "Si93": [8.19, 5.49, 5.26], "Si94": [9.91, 10.19, 8.44], "Si95": [7.82, 0.76, 1.75], "Si96": [9.74, 8.76, 4.12], "Si97": [0.96, 9.08, 2.88], "Si98": [5.79, 8.5, 8.45], "Si99": [8.3, 4.97, 2.28], "Si100": [8.69, 7.56, 1.66], "Si101": [5.88, 3.93, 8.82], "Si102": [3.5, 6.02, 0.91], "Si103": [1.57, 5.78, 7.13], "Si104": [6.31, 3.32, 1.07], "Si105": [1.55, 1.88, 10.25], "Si106": [3.93, 7.98, 2.88], "Si107": [10.0, 7.32, 6.88], "Si108": [7.79, 9.88, 10.4], "Si109": [1.26, 0.34, 7.84], "Si110": [10.73, 6.05, 3.49], "H111": [0.76, 5.48, 9.71]}}, "gap_in_hse06_ev": 4.78, "gap_in_r2scan_ev": 3.81, "levels": [{"charges": "+1/0", "above_valence_edge_in_hse06_ev": 2.73, "below_conduction_edge_in_hse06_ev": 2.05, "above_valence_edge_in_r2scan_ev": 1.9, "notes_on_hse06": ["Here a carrier lies mainly on the film's atoms beyond the defect's first neighbours at charge 0, in a trap that the film has anyway or that the defect made."]}, {"charges": "0/−1", "above_valence_edge_in_hse06_ev": 2.4, "below_conduction_edge_in_hse06_ev": 2.37, "above_valence_edge_in_r2scan_ev": 1.89, "notes_on_hse06": ["Here a carrier lies mainly on the film's atoms beyond the defect's first neighbours at charge 0, in a trap that the film has anyway or that the defect made."]}, {"charges": "+1/−1", "above_valence_edge_in_hse06_ev": 2.56, "below_conduction_edge_in_hse06_ev": 2.21, "above_valence_edge_in_r2scan_ev": 1.89}], "states_in_hse06": [{"charge": "+1", "unpaired_electrons": 0, "carriers": "on or beside the defect", "lowest_of_the_charges_tried_at_fermi_levels": "below 2.56 eV", "formation_energy_in_hse06_ev": -1.87, "formation_energy_in_r2scan_ev": -1.17, "correction_included_in_hse06_ev": 0.3, "bonds_of_the_added_H": "N at 1.03 Å", "unpaired_electrons_tried_in_either_method": [0], "starts": {"HSE06": 1, "r²SCAN": 26}, "largest_force_ev_per_angstrom": 0.017, "relaxed_positions_of_atoms_that_moved_over_0.15_angstrom": {"N10": [1.9, 6.32, 0.42], "H111": [1.71, 5.6, 11.03]}}, {"charge": "0", "unpaired_electrons": 1, "carriers": "some trapped elsewhere in the film", "formation_energy_in_hse06_ev": 0.86, "formation_energy_in_r2scan_ev": 0.73, "bonds_of_the_added_H": "N at 1.01 Å", "atoms_with_most_spin": [{"atom": "Si100", "spin": 0.55, "from_the_added_atom_angstrom": 4.5, "bonds": "O at 1.59, N at 1.73, N at 1.74 Å"}], "other_minima": [{"uncorrected_energy_over_this_in_hse06_ev": 1.4, "unpaired_electrons": 1}], "unpaired_electrons_tried_in_either_method": [1], "starts": {"HSE06": 2, "r²SCAN": 27}, "largest_force_ev_per_angstrom": 0.021, "relaxed_positions_of_atoms_that_moved_over_0.15_angstrom": {"N6": [0.07, 7.67, 3.65], "N10": [2.12, 6.67, 0.3], "N11": [10.88, 5.81, 1.88], "N18": [1.17, 4.9, 4.05], "N21": [6.16, 9.48, 9.86], "N28": [8.72, 8.7, 10.78], "N32": [6.83, 4.31, 2.52], "O49": [8.43, 10.7, 8.96], "O56": [7.62, 10.63, 0.82], "O57": [8.11, 6.37, 1.51], "O65": [2.23, 9.07, 9.69], "O66": [3.27, 5.1, 2.14], "Si96": [9.65, 8.65, 4.05], "Si100": [7.89, 7.95, 1.47], "Si108": [7.7, 10.01, 10.26], "Si110": [10.87, 5.88, 3.57], "H111": [0.46, 5.22, 12.21]}}, {"charge": "−1", "unpaired_electrons": 0, "lowest_of_the_charges_tried_at_fermi_levels": "above 2.56 eV", "formation_energy_in_hse06_ev": 3.26, "formation_energy_in_r2scan_ev": 2.62, "correction_included_in_hse06_ev": 0.25, "bonds_of_the_added_H": "Si at 1.53, Si at 1.80 Å", "other_minima": [{"uncorrected_energy_over_this_in_hse06_ev": 0.26, "unpaired_electrons": 0}], "unpaired_electrons_tried_in_either_method": [0], "starts": {"HSE06": 2, "r²SCAN": 19}, "largest_force_ev_per_angstrom": 0.011, "relaxed_positions_of_atoms_that_moved_over_0.15_angstrom": {"N5": [0.2, 7.48, 9.96], "O62": [8.55, 6.31, 9.88], "Si107": [10.0, 7.21, 7.1], "H111": [-0.75, 6.48, 8.27]}}]}